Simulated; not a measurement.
{"formula": "TlUOBr4", "space_group": "C2/m", "property": "refractive index and optical absorption", "method": {"name": "r²SCAN+rVV10 by independent particles, moved to HSE06's gap, without excitons, local fields, phonons or spin–orbit coupling", "program": "dft", "known_error": "We have no test on magnets, and in our tests on 54 other crystals with direct gaps over 1.2 eV, it missed the refractive index measured below the gap by 3% on average."}, "notes": ["Spin–orbit coupling, which is left out, splits a partly filled f shell, and may change the gap and this spectrum markedly.", "The onsets share the error of HSE06's gap. We have no test on such magnets, and in our tests on four magnetic dioxides of actinides HSE06 missed the measured gap by 0.3 eV on average.", "The remaining notes are on the crystal's structure and ground state.", "A partly filled 5f shell has several states in r²SCAN, and a calculation can end in one that is up to 0.1 eV per atom above the lowest, with another gap and another ranking of the magnetic orders.", "The ground state's moments on uranium are the spins alone, without the orbital moments that spin–orbit coupling brings. The real moments on uranium, and their order, may be quite different, or they may vanish.", "r²SCAN puts the filled 5f levels of uranium too high and the empty ones too low, so the real gap may be much wider than r²SCAN's, as it was by 1.5 to 2 eV in our tests of three dioxides.", "With spin–orbit coupling a gap in r²SCAN+rVV10 is usually too narrow, so it needn't be nearer the real one than the gap without.", "r²SCAN+rVV10 can choose the wrong magnetic order, or give one to a crystal that really has none."], "structure": {"cell": {"a": 13.406, "b": 4.106, "c": 7.941, "beta": 107.49}, "sites": [["Tl", "2a", 0, 0, 0], ["U", "2d", 0, 0.5, 0.5], ["O", "2c", 0, 0, 0.5], ["Br", "4i", 0.3514, 0, 0.1764], ["Br", "4i", 0.3539, 0, 0.6767]], "relaxed_in": "r²SCAN+rVV10", "starting_structure": "a calculated one, made by putting other elements into a structure from the Materials Project or the Crystallography Open Database and relaxing it with the learned potential PET-OMat"}, "values": {"refractive_index_at_long_wavelengths": 2.08, "electronic_permittivity": 4.31, "refractive_index_at_589_nm": 2.16, "refractive_index_at_589_nm_by_polarisation": {"along b": 2.07, "nearly perpendicular to the bc plane": 2.16, "at 3° from c": 2.25}, "birefringence_at_long_wavelengths": 0.145, "birefringence_at_589_nm": 0.186, "abbe_number": 16, "onset_of_direct_absorption_at_1_per_μm_eV": 3.33, "onset_above_band_gap_eV": 0.59, "onset_of_direct_absorption_at_10_per_μm_eV": 3.7, "direct_absorption_at_589_nm_per_μm": 0, "efficiency_of_an_ideal_solar_cell_0.5_μm_thick_by_direct_absorption_percent": 2.0}, "ground_state": {"method": "r²SCAN+rVV10", "program": "dft", "energy_above_hull_meV_per_atom": 0, "magnetic_order": "antiferromagnetic"}, "notes_on_the_results": {"notes": ["Every transition is moved up by 1.27 eV, which makes the least direct gap 2.78 eV, as in HSE06. The band gap in HSE06 is 2.74 eV, and without phonons nothing is absorbed between the two.", "The transition across r²SCAN+rVV10's least direct gap is forbidden or nearly so: its Kane energy 2|p|²/m is under 0.01 eV. No transition at that point up to 3.0 eV higher has a mean Kane energy of 1 eV.", "Direct absorption that is under 1 per μm, but can still matter in a thick piece, begins at the least direct gap of 2.78 eV.", "Some polarisation reaches 1 per μm at 3.31 eV, and at 3.40 eV all of them do, a spread of 0.09 eV. The first polarisation lies at 27° from a and the last at 41° from b, 89° apart.", "Up to 10 eV, the mean ε₂, smoothed by 0.1 eV, has peaks of 3.0 at 4.4 eV and 8.1 at 7.3 eV.", "Sunlight (AM1.5G) offers 3.6 mA/cm² above the band gap of 2.74 eV, of which a film 500 nm thick on a mirror, with no reflection at its front, absorbs 0.9. With only the radiative loss of a perfect absorber with that gap, a film's efficiency would be 2.0%.", "In a magnet one shift for all transitions is crude, and those within an ion's own shell, which colour many such crystals, are missing. Local fields would lower the index and the absorption most for light polarised perpendicular to its layers. In our tests on four layered semiconductors, that index less the one within the layers was 0.2 to 0.6 too high, so a large birefringence may be half the real one, and a small one many times too small or of the wrong sign. With Tl and uranium, spin–orbit coupling could lower the edge by anything from almost nothing to about 1.2 eV, and no value from this spectrum is corrected for that. If p, d or f levels of Tl and uranium form a band edge, spin–orbit coupling mixes them, which can brighten a weak or forbidden transition, though not one that parity forbids, and can shrink the spread between polarisations. r²SCAN+rVV10 misplaces the f levels of uranium, so the transitions from or to them are unreliable."]}, "run_times": {"this_property": ["HSE06 single point with band energies, 2 runs (14 atoms, 3×3×3 k-mesh, bands at 7 k-points, spin-polarised): 8.8 to 10 min each on 16 vCPUs (AMD EPYC).", "PBEsol+U single point, 2 runs (14 atoms, 8 k-points, spin-polarised): 16 to 17 s each on 4 vCPUs (AMD EPYC).", "PBEsol+U search for the lowest filling of the orbitals (14 atoms, 8 k-points, spin-polarised, light settings): 42 s on 4 vCPUs (AMD EPYC).", "r²SCAN+rVV10 single point with independent-particle optics, 2 runs (14 atoms, 120 k-points, spin-polarised): 72 s (1 k-point for the optics, 51 empty bands) and 19 min (98 empty bands, k·p interpolation between the k-points) on 16 vCPUs (AMD EPYC).", "Together these used 11 vCPU-hours."]}}